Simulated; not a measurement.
{"formula": "Sc2CuAl", "space_group": "P4/mmm", "property": "surface energy and work function", "of": {"face": "(1 0 0)", "terminations": ["2 Sc, with CuAl at 1.62 Å beneath it as cut", "CuAl, with 2 Sc at 1.62 Å beneath it as cut"]}, "method": {"name": "r²SCAN on a slab", "program": "dft", "known_error": "In our r²SCAN tests, work functions were 0.2 eV too low on average and up to 0.7 (37 faces of 16 crystals), and five elements' mean surface energies within 21% of measurement; compounds' are untested."}, "notes": ["The surface stress is rough: in our test on one face of a metal, it went from 0.8 to 1.9 N/m with the mesh and the thickness.", "The slab's two sides differ, so its energy and stress are their means, and any pair of numbers is in the order of the terminations.", "The slab is bare and stoichiometric. A learned potential (PET-OMat) chose its cut and starting positions, from which r²SCAN relaxed it, with its middle held. A reconstruction may have been missed, and no other thickness was tried."], "caution": "The crystal's structure or ground state is in some doubt; see the notes after the results.", "structure": {"cell": {"a": 3.247, "c": 6.915}, "sites": [["Sc", "2g", 0, 0, 0.2313], ["Cu", "1c", 0.5, 0.5, 0], ["Al", "1d", 0.5, 0.5, 0.5]], "relaxed_in": "r²SCAN", "starting_structure": "a calculated one from the Alexandria database", "slab": {"atoms": 20, "thickness_A": 16.2, "surface_cell": {"a": 3.25, "b": 6.91, "gamma": 90.0}}}, "values": {"mean_surface_energy_J_per_m2": 1.72, "work_function_eV": [3.23, 4.26], "mean_tensile_surface_stress_averaged_over_directions_N_per_m": 1.0, "outer_atoms_move_out_from_slab_middle_A": [{"Sc": -0.08}, {"Cu": -0.13, "Al": -0.15}]}, "ground_state": {"method": "r²SCAN", "program": "dft", "energy_above_hull_meV_per_atom": 13, "magnetic_order": "none"}, "notes_on_the_results": {"notes": ["The cut breaks 17.8 Sc–Al (2.95 Å), 17.8 Sc–Cu (2.80 Å), 8.9 Sc–Sc (3.25 Å), 4.5 Al–Al (3.25 Å) and 4.5 Cu–Cu (3.25 Å) bonds per nm², for the two new faces together.", "Another cut of this face gives 1.64 J/m².", "The remaining notes are on the crystal's structure and ground state.", "Learned potentials relaxed some other structures of this formula and put them higher, and DFT didn't calculate them, so one may still be lower."]}, "run_times": {"this_property": ["The learned potential PET-OMat, first guess at the structure, which DFT may not use (4 atoms): 10 s on 4 vCPUs (AMD EPYC).", "The learned potential PET-OMat, screening and relaxations of candidate slabs, 3 runs (at most 112 atoms): from 28 s (1 face) to 2.4 min (14 faces) on 16 vCPUs, summing to 3.5 min.", "r²SCAN relaxation in a fixed cell, 3 runs (cell with vacuum): from 40 s (28 atoms, 48 k-points, 5 steps) to 64 s (40 atoms, 36 k-points, 5 steps) on 16 vCPUs (AMD EPYC), summing to 2.4 min.", "r²SCAN relaxation in a fixed cell, 2 runs (8 atoms, 144 k-points, cell with vacuum, 4 steps): 18 to 19 s each on 4 vCPUs (AMD EPYC).", "r²SCAN single point, 3 runs (cell with vacuum): from 21 s (28 atoms, 96 k-points) to 93 s (40 atoms, 68 k-points) on 16 vCPUs (AMD EPYC), summing to 3.0 min.", "r²SCAN single point, 6 runs: from 10 s (4 atoms, 2,890 k-points) to 32 s (4 atoms, 2,784 k-points) on 4 vCPUs, summing to 2.0 min.", "Together these used 2.5 vCPU-hours.", "These runs were for 5 cuts of its faces together."]}}